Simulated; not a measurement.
{"formula": "LiNbO3", "space_group": "R3c", "property": "barrier to an ion's migration", "of": {"ion": "Li", "charge": 1, "mechanism": "interstitial", "path": "the easiest"}, "method": {"name": "r²SCAN in a supercell, on paths from nudged elastic bands in the learned potential PET-MAD", "program": "The DFT code, with UPET 0.3.1 and ASE 3.30 for the paths", "known_error": "For insulators' own interstitials we have compared only four barriers with measurements, and plain r²SCAN was 0.2 to 0.4 eV too low for F in three fluorites, and 0.06 for Ag in AgBr."}, "notes": ["The barrier is the least energy, above the lowest form of one isolated interstitial, at which the hops that were found join into an endless path. The energy to make the interstitial, its binding to other defects, and zero-point motion are left out.", "The supercell has 80 atoms and repeats every 10.3 Å, with the crystal's lattice held. The interstitial is made by adding Li⁺, against a uniform background charge, so no polaron goes with it.", "The potential's own values, the hops' lengths, the neighbours at the saddle and the size corrections come from structures that the learned potential PET-MAD relaxed and DFT didn't. The potential was trained on r²SCAN, and has no notion of charge.", "Each energy has its own size correction, for the strain between the defect and its periodic copies, which the potential finds in a cell of 320 atoms.", "Fixed settings of the search for hops, unless a run says otherwise: BFGS relaxes the defect's forms to 0.015 eV/Å or for 150 steps, whichever comes first. A band starts with 5 to 9 images between its ends, and has springs of 1 eV/Å² and the improved tangent. FIRE moves it to 0.3 eV/Å or for 25 steps, and then, with its top image climbing and looser limits for the others, to 0.04 eV/Å or for 80 steps. A band that passes a resting place is split there. A top image that hasn't settled is then moved on its own, by BFGS. A hop is given up if its ends relax to other places, if over 0.12 eV/Å is left on its top image, or if an atom jumps over 2.2 Å between images. In a larger cell BFGS relaxes each form and saddle to 0.01 eV/Å or for 110 steps, with a saddle kept from moving along its band. Any band still running 120 minutes into the search is stopped, and so is any relaxation at 180 minutes.", "Fixed settings of DFT's correction of a hop: it takes up to 10 quasi-Newton steps, which start from the potential's force constants and move no atom over 0.2 Å. They end once the next is predicted to change the energy by under 0.02 eV, or 0.06 after the last that is allowed, and that change is added. A saddle whose first forces reach 0.15 eV/Å (rms) is also tested by a step off it.", "The remaining notes are on the crystal's structure and ground state.", "In a wide-gap oxide of Ti, V, Nb, Ta, Mo or W, the gap in r²SCAN is typically 0 to 15% below the measured edge of absorption, by our tests."], "caution": "Some of these results are doubtful; see the notes after them.", "values": {"barrier_eV": 0.81, "path_crosses_the_crystal": "in all three directions", "hops_calculated_in_DFT": [{"between": "two like interstitial sites", "atoms_move_by_Å": [3.03, 1.64], "saddle_above_the_lowest_form_eV": 0.81}], "neighbours_of_the_ion_that_moves_farthest": {"at_the_limiting_saddle": "3 O at 1.72 to 1.99 Å, 2 more O at 2.43 Å and 4 Nb at 2.53 to 2.83 Å", "nearest_other_atom_there": "Li at 2.46 Å", "nearest_O_there_had_they_not_moved": "1.45 to 2.15 Å"}, "size_correction_in_the_barrier_eV": -0.01, "by_the_learned_potential_alone": {"barrier_eV": 0.76, "energies_along_the_limiting_hop_without_size_correction_eV": [0.0, 0.17, 0.49, 0.76, 0.56, 0.21, 0.0], "limiting_hop_bows_by_Å": 0.2}}, "structure": {"cell": {"a": 5.138, "c": 13.885}, "sites": [["Li", "6a", 0, 0, 0], ["Nb", "6a", 0, 0, 0.218], ["O", "18b", 0.0448, 0.3436, 0.281]], "relaxed_in": "r²SCAN", "starting_structure": "a measured one from the Crystallography Open Database"}, "measured": ["The measured activation energy for migration of its Li atoms is 1.18 eV, an activation energy of conduction, which may include making defects, from 430 to 890 °C, by impedance spectroscopy, on a near-stoichiometric single crystal (Tichy-Rács et al., arXiv:2403.06713, 2024).", "An activation energy can include the energy of making or freeing the defect that moves, and is a mean over the paths that are taken."], "ground_state": {"method": "r²SCAN", "program": "dft", "energy_above_hull_meV_per_atom": 0, "magnetic_order": "none"}, "notes_on_the_results": {"notes": ["As the potential relaxes it, without DFT, the interstitial is at (0.00, 0.00, 0.38), with 6 O at 2.01 to 2.13 Å and 1 Nb at 2.48 Å.", "For the interstitial and the saddle, DFT's energy is that of a structure which the potential relaxed and DFT didn't, since DFT's forces on it were already small.", "On the potential's interstitial and saddle, r²SCAN found forces of 0.06 eV/Å (rms), so small that the energy to be gained by relaxing was only estimated.", "In the supercell the potential has 0.76 eV for the saddle that limits its own easiest path, and on the same structures, with no atom moved, a second potential, PET-OMat, has 0.88 eV.", "The search follows a limited number of forms and hops, and can miss a lower path. Of 4 candidate hops, 3 were followed to a saddle."]}, "run_times": {"this_property": ["The learned potential PET-MAD, relaxations and nudged elastic bands for an interstitial's hops (81 atoms, at least 3 paths, minima and saddles relaxed again with 321 atoms): 5.1 min on 16 vCPUs (AMD EPYC).", "The learned potential PET-MAD, finite-difference Hessian to precondition DFT's steps, 2 runs (81 atoms): 79 s each on 4 vCPUs (Intel Xeon).", "r²SCAN single point, 2 runs (81 atoms, 1 k-point, charged cell): 47 to 66 s each on 4 vCPUs (Intel Xeon).", "Together these used 99 vCPU-minutes."]}}